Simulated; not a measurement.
{"formula": "Ba4In3Sn", "space_group": "Pmm2", "property": "magnetic moments under pressure", "method": {"name": "r²SCAN, from cells of slightly less and more volume with the shape and atoms relaxed, at 0 K", "program": "dft", "known_error": "In our tests of r²SCAN on three strongly magnetic metals, the net moment's fall with pressure was within 12% of the measured one in two of them, but three times too small in YFe₂, and in 29 crystals whose d ln m/d ln V was 1 or more, another meta-GGA found no magnetic order in half, and typically differed by a factor of two in the rest."}, "notes": ["The values leave out spin–orbit coupling."], "caution": "The crystal's structure or ground state is in some doubt; see the notes after the results.", "values": {"log_moment_slope_with_log_volume": 0.06, "hydrostatic_bulk_modulus_GPa": 24.9}, "structure": {"cell": {"a": 4.844, "b": 5.203, "c": 13.117}, "sites": [["Ba", "1a", 0, 0, 0], ["Ba", "1b", 0, 0.5, 0.4993], ["Ba", "1c", 0.5, 0, 0.2747], ["Ba", "1d", 0.5, 0.5, 0.7829], ["In", "1a", 0, 0, 0.706], ["In", "1b", 0, 0.5, 0.207], ["In", "1c", 0.5, 0, 0.5734], ["Sn", "1d", 0.5, 0.5, 0.069]], "relaxed_in": "r²SCAN", "starting_structure": "a calculated one from the Alexandria database"}, "ground_state": {"method": "r²SCAN", "program": "dft", "energy_above_hull_meV_per_atom": 49, "magnetic_order": "ferromagnetic", "kind_of_order_is_decided_in_this_method": false}, "notes_on_the_results": {"notes": ["With 2% less and more volume (steps of 0.02 in ln V), and the shape and atoms relaxed, in the same magnetic order, the pressure changes by +0.52 and −0.48 GPa, which is a bulk modulus of 24.9 GPa. Each 1% of volume changes a by 0.28%, b by 0.32% and c by 0.40%.", "The integral of the spin density's size, which is 0.20 μB per atom, changes by −0.30% when squeezed and by −0.07% when stretched, so d ln m/d ln V is 0.06. The net moment changes by −0.003 and +0.003 μB per formula unit.", "The remaining notes are on the crystal's structure and ground state.", "The magnetic order is undecided, since no order with opposed spins was tried. DFT often gives a metal weak moments that the real one lacks, so this one's may not be real."]}, "run_times": {"this_property": ["r²SCAN relaxation in a fixed cell, 8 runs (8 atoms, 288 k-points, spin-polarised): from 35 s (1 step) to 87 s (3 steps) on 16 vCPUs (AMD EPYC), summing to 8.5 min."]}}